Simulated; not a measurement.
{"formula": "GaSn2Sb", "space_group": "I-42d", "property": "optical response and colour of a metal", "method": {"name": "r²SCAN+rVV10", "program": "dft", "known_error": "In our tests on 21 metals, its reflectance near 633 nm missed the measured one by 4 percentage points in the median, but by 19 to 28 in copper, TiN and AuAl₂, and in an earlier test by 38 in VN."}, "notes": ["The spectrum is that of independent particles, without local fields or spin–orbit coupling. The free electrons' damping isn't calculated, but taken as 0.1 eV. The transitions between bands are smeared by 0.1 eV, and their lifetimes, which would smooth peaks and dips, are left out.", "A reflectance is a flat surface's at normal incidence, and the colour is that of its mirror reflection in daylight. They and ε are means over polarisations. The film is free-standing and has that mean ε, and the sunlight is AM1.5G. The sphere is far smaller than the wavelength, and a value for a range is a mean over photon energy. The dip is the lowest clear local minimum from 390 to 750 nm, and its place is only rough."], "caution": "Some of these results are doubtful; see the notes after them.", "values": {"unscreened_plasma_energy_of_free_electrons_eV": null, "polarisation_of_plasmon_and_onset": "none, as they are those of the mean ε", "lowest_plasmon_eV": null, "interband_onset_eV": null, "reflectance_percent": {"450 nm": 48, "550 nm": 45, "633 nm": 44, "650 nm": 44}, "permittivity_at_633_nm": {"ε1": 12, "ε2": 15}, "dip_in_reflectance": {"wavelength_nm": 600, "reflectance_percent": 43}, "interband_ε2": {"0.5 eV": 3.3, "0.75 eV": 4.0, "1 eV": 7.0, "1.25 eV": 21, "1.5 eV": 22, "2 eV": 15, "3 eV": 19, "5 eV": 7.5}, "colour_CIELAB": {"L*": 73, "a*": -1, "b*": -3, "C*": 3}, "sunlight_absorbed_by_an_opaque_piece_percent": 53, "daylight_through_a_10_nm_film_percent": 26, "width_of_hyperbolic_range_eV": 0.0, "absorption_of_a_small_sphere_in_water_um2_per_um3": {"400 to 700 nm": 9.1, "700 to 1350 nm": 3.0}, "mean_interband_ε2_from_800_to_2500_nm": 12}, "structure": {"cell": {"a": 6.331, "c": 12.716}, "sites": [["Ga", "4a", 0, 0, 0], ["Sn", "8d", 0.2192, 0.25, 0.125], ["Sb", "4b", 0, 0, 0.5]], "relaxed_in": "r²SCAN+rVV10", "starting_structure": "a calculated one from the Alexandria database"}, "ground_state": {"method": "r²SCAN+rVV10", "program": "dft", "energy_above_hull_meV_per_atom": 82, "magnetic_order": "none"}, "notes_on_the_results": {"notes": ["In this method it is a semimetal, whose few free carriers depend on how the Fermi level is smeared. Their plasma energy comes out about 0.3 eV, which is too rough to count as a value, and the plasmon gets none either.", "Up to 8 eV, the mean ε₂ of the transitions between bands has local peaks of 24 at 1.4 eV and 23 at 3.5 eV. It is already over 1 at 0.3 eV, the lowest energy that is looked at, so no onset is given.", "The absorption of a small sphere of it in water has no strong, clear peak between 0.5 and 5 eV, but rises to 61 μm² per μm³ by 5 eV. The sphere's plasmon needs ε₁ near −3.5 and a small ε₂.", "From 3.38 eV to 3.56 eV, ε₁ is negative for one polarisation and positive for another. But to count as hyperbolic it has to be larger in size than ε₂ in both, and no such range is 0.05 eV wide. Within that stretch it comes nearest at 3.49 eV, where ε is 3.0 + 24i across c and −2.6 + 21i along c.", "The remaining notes are on the crystal's structure and ground state.", "The ground state's bands, in r²SCAN+rVV10, touch or overlap only slightly, and that functional can close a real gap."]}, "run_times": {"this_property": ["r²SCAN+rVV10 single point with independent-particle optics (8 atoms, 245 k-points, 69 empty bands): 56 min on 4 vCPUs (Intel Xeon 6975P-C)."]}}